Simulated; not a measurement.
{"material": "amorphous Zr₆₆.₇Co₃₃.₃", "nominal_atomic_percent": {"Co": 33.3, "Zr": 66.7}, "how_its_cells_were_made": "The learned potential PET-OMat-S 1.0 cooled 6 melts of about 102 atoms (starting temperature 1800 to 1900 K) at 14 to 15 K/ps, with its pressure corrected to DFT's, to 45% of their starting temperature, and then to 300 K in a few ps. VASP, in r²SCAN at one k-point, with collinear spin from a ferromagnetic start, then relaxed each glass's atoms and volume at 0 K. So fast a quench leaves more disorder than a real glass has, and the composition may really crystallise or unmix.", "cell": "Number 4 of 6. One cell's values scatter about the glass's.", "atoms_in_the_cell": {"Co": 34, "Zr": 68}, "structure": {"method": "A learned potential's quench, relaxed in r²SCAN by VASP.", "cubic_cell_side_angstrom": 12.389, "positions_angstrom": {"Co": [[2.81, 10.29, 2.95], [7.06, 5.44, 7.89], [7.1, 10.83, 8.52], [1.61, 11.64, 10.74], [8.25, 2.89, 8.95], [1.33, 9.88, 9.0], [12.21, 4.94, 8.61], [4.91, 9.8, 5.71], [11.25, 2.56, 12.14], [5.38, 8.89, 8.07], [1.05, 2.07, 10.37], [9.47, 10.22, 7.43], [1.01, 10.59, 6.76], [8.98, 8.39, 3.21], [4.55, 1.52, 4.3], [4.88, 4.57, 7.13], [7.13, 4.92, 5.42], [9.82, 2.23, 6.76], [8.79, 3.6, 2.14], [8.31, 7.8, 10.86], [4.11, 6.98, 11.7], [1.11, 0.82, 5.85], [11.6, 6.58, 0.34], [12.14, 4.41, 4.44], [11.58, 11.18, 9.08], [10.14, 4.25, 10.26], [2.02, 8.18, 2.58], [10.55, 11.9, 3.69], [5.16, 1.99, 11.87], [6.21, 0.99, 8.28], [12.29, 0.96, 2.0], [8.73, 12.05, 12.19], [2.3, 4.24, 1.55], [2.94, 0.26, 2.43]], "Zr": [[11.54, 8.83, 7.95], [1.38, 6.88, 9.48], [11.31, 12.01, 6.64], [6.52, 8.43, 3.26], [3.53, 1.24, 10.18], [9.6, 4.79, 7.74], [11.42, 1.76, 4.32], [0.4, 3.21, 6.56], [4.16, 11.81, 0.16], [9.51, 4.02, 4.73], [6.52, 6.96, 0.2], [1.73, 6.88, 0.35], [2.35, 3.86, 8.97], [3.46, 4.33, 11.71], [6.14, 9.19, 10.39], [4.38, 5.83, 2.03], [12.22, 9.28, 11.14], [9.25, 10.22, 10.21], [5.61, 3.26, 9.44], [6.84, 0.81, 1.18], [8.79, 0.49, 5.37], [1.36, 0.29, 8.36], [10.49, 9.56, 4.91], [8.09, 7.9, 8.33], [0.95, 8.65, 5.11], [8.86, 0.36, 8.49], [9.59, 5.02, 0.31], [5.92, 0.13, 5.93], [11.86, 6.22, 6.26], [12.05, 8.67, 2.17], [3.09, 9.28, 10.58], [0.21, 4.41, 11.31], [6.95, 2.46, 3.59], [4.71, 6.53, 9.2], [10.63, 6.36, 3.1], [3.05, 11.54, 5.46], [3.75, 8.04, 4.28], [8.74, 2.22, 11.26], [7.47, 5.6, 3.02], [2.93, 8.65, 7.35], [6.51, 3.89, 0.54], [4.42, 11.28, 8.36], [7.29, 9.85, 6.07], [0.59, 11.49, 3.72], [5.79, 6.98, 6.26], [9.43, 8.19, 0.64], [7.01, 10.22, 0.65], [3.75, 2.09, 6.89], [11.22, 2.32, 9.05], [12.15, 3.78, 1.96], [5.19, 11.32, 3.16], [6.53, 0.0, 10.55], [9.79, 1.36, 1.75], [4.26, 2.44, 1.89], [2.59, 5.56, 6.59], [10.69, 10.97, 1.14], [4.67, 4.25, 4.68], [1.65, 1.64, 0.45], [2.01, 2.25, 3.92], [7.08, 2.88, 6.7], [8.32, 11.04, 3.1], [1.47, 10.81, 0.77], [10.64, 6.74, 10.24], [4.16, 8.84, 1.08], [7.74, 5.31, 10.23], [11.55, 0.19, 11.16], [8.81, 7.08, 5.5], [1.67, 5.73, 3.55]]}}, "density": {"method": "The volume that VASP's r²SCAN gave after the learned potential's quench.", "known_error": "Against 31 measured amorphous metals it was 3% high on average, and its root-mean-square error in a change was 9%.", "g_per_cm3": 7.17}}